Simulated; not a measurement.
{"formula": "C6H5Cl2NO", "space_group": "P2_1/c", "property": "electric field gradients and quadrupole couplings", "method": {"name": "r²SCAN+rVV10", "program": "dft", "known_error": "In our tests on 74 crystals, 83 quadrupole couplings of various elements lay typically 10% from the measured ones, and within 25% four times in five, though small ones can be far off."}, "notes": ["The gradients are for atoms at rest. Vzz is the tensor's principal value of largest size. A coupling is the size of eQVzz/h, for the isotope's tabulated quadrupole moment Q (Stone, IAEA, INDC(NDS)-0833, 2021). A site's number counts its element's sites in the structure's order.", "Our tests had no ²H, and no ¹⁴N in a molecule. Where water or a CH₃, NH₃ or NH₄ group turns, a measured coupling is an average, and can be far smaller.", "The remaining notes are on the crystal's structure and ground state.", "In a crystal of molecules, the gap in r²SCAN+rVV10 was typically 35 to 45% narrower than by G₀W₀ in our tests."], "caution": "Some of these results are doubtful; see the notes after them.", "structure": {"cell": {"a": 7.193, "b": 4.89, "c": 20.28, "beta": 104.29}, "sites": [["C", "4e", 0.0057, 0.0338, 0.1032], ["C", "4e", 0.0487, 0.7343, 0.3573], ["C", "4e", 0.092, 0.0875, 0.6883], ["C", "4e", 0.2425, 0.7342, 0.8587], ["C", "4e", 0.3153, 0.1073, 0.9364], ["C", "4e", 0.3764, 0.5901, 0.398], ["H", "4e", 0.0877, 0.2228, 0.4648], ["H", "4e", 0.1515, 0.5085, 0.601], ["H", "4e", 0.2859, 0.5773, 0.8278], ["H", "4e", 0.4093, 0.2547, 0.9679], ["H", "4e", 0.4728, 0.1077, 0.1004], ["O", "4e", 0.0572, 0.631, 0.2083], ["N", "4e", 0.1283, 0.1266, 0.935], ["Cl", "4e", 0.2503, 0.5681, 0.0486], ["Cl", "4e", 0.3243, 0.265, 0.2181]], "relaxed_in": "r²SCAN+rVV10", "starting_structure": "a measured one from the Crystallography Open Database"}, "values": {"sites": {"C1": {"Vzz_1e21_V_per_m2": 3.73, "asymmetry": 1.0}, "C2": {"Vzz_1e21_V_per_m2": 1.7, "asymmetry": 0.96}, "C3": {"Vzz_1e21_V_per_m2": -3.81, "asymmetry": 0.69}, "C4": {"Vzz_1e21_V_per_m2": 4.53, "asymmetry": 0.17}, "C5": {"Vzz_1e21_V_per_m2": -3.97, "asymmetry": 0.87}, "C6": {"Vzz_1e21_V_per_m2": 3.32, "asymmetry": 0.25}, "H1": {"Vzz_1e21_V_per_m2": 2.62, "asymmetry": 0.09, "isotope": "2H", "quadrupole_coupling_size_MHz": 0.181, "highest_NQR_line_MHz": 0.14}, "H2": {"Vzz_1e21_V_per_m2": 2.72, "asymmetry": 0.05, "isotope": "2H", "quadrupole_coupling_size_MHz": 0.188, "highest_NQR_line_MHz": 0.144}, "H3": {"Vzz_1e21_V_per_m2": 2.78, "asymmetry": 0.03, "isotope": "2H", "quadrupole_coupling_size_MHz": 0.192, "highest_NQR_line_MHz": 0.145}, "H4": {"Vzz_1e21_V_per_m2": 2.67, "asymmetry": 0.04, "isotope": "2H", "quadrupole_coupling_size_MHz": 0.184, "highest_NQR_line_MHz": 0.14}, "H5": {"Vzz_1e21_V_per_m2": 2.86, "asymmetry": 0.06, "isotope": "2H", "quadrupole_coupling_size_MHz": 0.197, "highest_NQR_line_MHz": 0.151}, "O": {"Vzz_1e21_V_per_m2": -14.4, "asymmetry": 0.26, "isotope": "17O", "quadrupole_coupling_size_MHz": 8.93, "highest_NQR_line_MHz": 2.64}, "N": {"Vzz_1e21_V_per_m2": 1.87, "asymmetry": 0.18, "isotope": "14N", "quadrupole_coupling_size_MHz": 0.925, "highest_NQR_line_MHz": 0.735}, "Cl1": {"Vzz_1e21_V_per_m2": 0.79, "asymmetry": 0.82, "Vzz_axis": "towards a neighbouring H", "isotope": "35Cl", "quadrupole_coupling_size_MHz": 1.57, "highest_NQR_line_MHz": 0.868}, "Cl2": {"Vzz_1e21_V_per_m2": 30.5, "asymmetry": 0.28, "Vzz_axis": "towards a neighbouring C", "isotope": "35Cl", "quadrupole_coupling_size_MHz": 60.3, "highest_NQR_line_MHz": 30.6}}}, "ground_state": {"method": "r²SCAN+rVV10", "program": "dft", "energy_above_hull_meV_per_atom": 239, "magnetic_order": "none"}, "notes_on_the_results": {"notes": ["By Löwdin's projections, Cl1's p orbital along the axis of Vzz holds 1.90 electrons, and the two across it 1.93 each on average; Cl2's p orbital along the axis of Vzz holds 1.33 electrons, and the two across it 1.91 each on average. These counts move charge from anions to cations, so they compare only between sites with like neighbours, and to about 0.03 electron. In our tests such counts followed large changes of a gradient, but not always those of about 10%.", "Where the asymmetry is near 1, Vzz's sign and axis say little."]}, "run_times": {"this_property": ["r²SCAN+rVV10 single point with electric field gradients (60 atoms, 60 k-points): 53 s on 16 vCPUs (Intel Xeon).", "r²SCAN+rVV10 single point (60 atoms, 60 k-points): 38 s on 16 vCPUs (Intel Xeon).", "Together these used 24 vCPU-minutes."]}}